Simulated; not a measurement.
{"formula": "Mg3Ir2Si3", "space_group": "Pnma", "property": "orbital make-up of the electronic states", "method": {"name": "r²SCAN, with Löwdin's projections of the states", "program": "our DFT code", "known_error": "In our tests on 61 crystals, our DFT code and VASP agreed within 0.05 eV on a centre and 1 point on a share nine times in ten, but another choice of orbitals often changes a share by 10 to 60% of itself, and typically moves a centre by 0.1 eV, or by 0.3 for an early metal's d and 0.7 for a metal's p."}, "notes": ["Our DFT code projects the states on free atoms' orbitals, made orthogonal by Löwdin's method, and our own script averages over energy, so counts and shares are approximate.", "A shell's centre is the mean energy of the middle 80% of its filled states, over all its element's atoms, and its marks are the means around their 10% and 90% points. Its count includes its share of the bonds, so a formally empty shell has one too.", "Energies are from the Fermi level, and states are counted down to −12 eV, or −17 for Si 3p. A shell may have gaps between its marks, so its centre is a mean and needn't be a level. Weight in a distant band can pull a mark far out, and the centre too.", "Densities of states are of both spins, and are converged to about 5%, except beside narrow peaks and in dips. Those at the Fermi level are averaged over about 0.1 eV, so beside a steep edge they take in its tail.", "The rest of the states lies in shells that aren't named, such as most elements' outer s, or in no orbital, as between the atoms. Most metals' empty p shells aren't projected on, so their neighbours' counts and shares take in part of that weight.", "These states are calculated without spin–orbit coupling, which would split Ir 5d."], "structure": {"cell": {"a": 7.121, "b": 14.691, "c": 5.2}, "sites": [["Mg", "4c", 0.1747, 0.25, 0.1153], ["Mg", "8d", 0.0132, 0.1254, 0.5998], ["Ir", "8d", 0.131, 0.6065, 0.8974], ["Si", "4c", 0.3256, 0.25, 0.6139], ["Si", "8d", 0.162, 0.0331, 0.1183]], "relaxed_in": "r²SCAN", "starting_structure": "a calculated one from the Alexandria database"}, "values": {"filled_shells": {"Ir 5d": {"electrons_per_atom": 8.3, "centre_eV": -3.92, "lower_mark_eV": -6.1, "upper_mark_eV": -1.9}, "Si 3p": {"electrons_per_atom": 3.2, "centre_eV": -4.07, "lower_mark_eV": -7.1, "upper_mark_eV": -0.9}}, "states_at_the_fermi_level_per_eV_per_atom": 0.26, "mean_states_per_eV_per_atom_in_ranges_from_the_fermi_level": {"−1.5 to 0 eV": 0.31, "−0.3 to 0 eV": 0.3, "0 to 0.3 eV": 0.24, "0 to 1.5 eV": 0.34}, "shares_at_the_fermi_level_percent": {"Si 3p": 44, "Ir 5d": 25, "the rest": 32}, "states_at_the_fermi_level_per_eV_per_atom_of_its_element": {"Ir 5d": 0.26, "Si 3p": 0.3}}, "ground_state": {"method": "r²SCAN", "program": "our DFT code", "energy_above_hull_meV_per_atom": 67, "magnetic_order": "none"}, "notes_on_the_results": {"notes": ["Within 1.5 eV of the Fermi level the density of states, per eV and atom and averaged over about 0.1 eV, is highest (0.44) at +0.80 eV. Within 1.5 eV of the Fermi level it is lowest (0.19) at −0.45 eV."]}, "run_times": {"this_property": ["Our DFT code, r²SCAN single point with density of states (32 atoms, 105 k-points, 585-point k-mesh for the density of states): 56 s on 16 vCPUs (AMD EPYC)."]}}